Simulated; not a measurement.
{"formula": "Ag2H2P2O7", "space_group": "Fddd", "property": "relaxed structure and formation energy", "method": {"name": "r²SCAN", "program": "dft", "known_error": "On oxides and halides in our tests, it missed measured formation enthalpies by 0.07 eV per atom and volumes by 1% on average. Its competing phases and elements may have used any of our builds. Put on one zero, their energies agreed within 0.13 meV per atom in nine of ten, but about one magnetic run in fifty ended in another state."}, "notes": ["A learned potential took the relaxation's first steps, and DFT finished it. No distortion of lower symmetry was looked for, except any that an order of spins or orbitals brings, so the crystal may be unstable against one.", "The hull is built from a list of measured and predicted phases of these elements, in the same method. Most of those were relaxed by a learned potential and then loosely by DFT, which in a few left the potential's cell as it was.", "In our tests the cohesive energies of 22 transition metals missed by 0.4 eV per atom on average, and a compound carries its elements' errors in proportion.", "A label such as H1 counts that element's sites, in the structure's order.", "The formation energy is relative to fcc Ag, H₂ molecules, black P (measured enthalpies usually start from red P or else from white P, which lies higher) and O₂ molecules.", "Our list of phases has no other structure of this formula, so none was compared.", "r²SCAN puts Cu's and Ag's filled d levels too high, so such a compound's gap is typically 0.8 to 1.5 eV too narrow, and can close."], "structure": {"origin_choice": 2, "cell": {"a": 7.07, "b": 12.284, "c": 27.544}, "sites": [["Ag", "32h", 0.0225, 0.2668, 0.4236], ["H", "16f", 0.125, 0.4424, 0.125], ["H", "16g", 0.125, 0.125, 0.5102], ["P", "32h", 0.031, 0.0197, 0.3024], ["O", "16g", 0.125, 0.125, 0.2778], ["O", "32h", 0.0312, 0.0444, 0.7423], ["O", "32h", 0.075, 0.2862, 0.3341], ["O", "32h", 0.1081, 0.3088, 0.6682]], "relaxed_in": "r²SCAN", "before_relaxation": {"source": "a measured one from the Crystallography Open Database", "space_group": "Fddd", "origin_choice": 2, "cell": {"a": 7.026, "b": 12.385, "c": 27.779}, "sites": [["Ag", "32h", 0.0247, 0.2678, 0.4246], ["H", "16f", 0.125, 0.45, 0.125], ["H", "16g", 0.125, 0.125, 0.512], ["P", "32h", 0.0331, 0.0197, 0.3025], ["O", "16g", 0.125, 0.125, 0.2787], ["O", "32h", 0.0262, 0.0439, 0.7421], ["O", "32h", 0.0732, 0.2847, 0.3336], ["O", "32h", 0.1068, 0.3064, 0.6689]]}}, "values": {"formation_energy_eV_per_atom": -1.572, "energy_above_hull_meV_per_atom": 0, "cohesive_energy_eV_per_atom": 4.42, "band_gap_eV": 2.6, "gap_is_direct": true, "least_direct_gap_eV": 2.6, "density_g_per_cm3": 4.35, "volume_Å3_per_atom": 11.5, "magnetic_order": "none", "dimensions_of_bonding": 3, "is_polar": false, "nearest_neighbours_Å": {"H–O": 1.19, "P–O": 1.51, "Ag–O": 2.44}, "neighbours": {"Ag": "6 O at 2.44 to 2.72 Å [AgO₆ octahedron, uneven bonds, angles 75 to 112°]", "H1 and H2": "2 O at 1.19 to 1.20 Å (173 to 179° apart)", "P": "4 O at 1.51 to 1.60 Å", "O1": "2 P at 1.60 Å (130° apart)", "O2": "1 H at 1.19 Å, 1 P at 1.53 Å and 1 Ag at 2.44 Å (P–O–Ag 127°)", "O3": "1 P at 1.51 Å and 3 Ag (1 at 2.46, 1 at 2.48 and 1 at 2.50 Å)", "O4": "1 H at 1.20 Å, 1 P at 1.54 Å and 2 Ag at 2.55 and 2.72 Å"}, "shortest_distances_of_other_pairs_Å": {"Ag–Ag": 3.38}, "lowest_mixture_of_other_formulas": [{"formula": "H3PO4", "space_group": "P2_1/c", "share_of_atoms": 0.41, "formation_energy_eV_per_atom": -1.61, "structure_is_from": "the Materials Project"}, {"formula": "AgPO3", "space_group": "P2_1/c", "share_of_atoms": 0.385, "formation_energy_eV_per_atom": -1.708, "structure_is_from": "the Materials Project"}, {"formula": "Ag3PO4", "space_group": "C2/c", "share_of_atoms": 0.205, "formation_energy_eV_per_atom": -1.234, "structure_is_by_analogy": true}], "energy_above_that_mixture_meV_per_atom": -1}, "measured": ["Measured at an unlisted temperature: a = 7.026 Å, b = 12.385 Å and c = 27.779 Å (European Journal of Solid State Inorganic Chemistry 29, 993, 1992; COD 1007207). The relaxed volume is 1.0% smaller. In the measured cell, the relaxed fractional coordinates put every atom within 0.10 Å of its measured place.", "Measured: volume 11.62 Å³/atom (diffraction)."], "notes_on_the_results": {"notes": ["Its formula gives only the ratio of its atoms. Judged by their distances, some form H3P2O7 and HP2O7 groups.", "Through its 6 O, Ag shares edges with 4 Ag, and corners with 6 P. Through its 4 O, P shares corners with 6 Ag and 1 P (P–O–P 130°).", "The Ag₃PO₄ in the mixture lies 12 meV per atom below a measured form, which is in space group P-43n (COD 1007043).", "The relaxed crystal is itself among the listed phases, one from the Materials Project, and the Materials Project or the COD lists a sample in its space group.", "No moments survive from a start with parallel spins.", "The band gap is direct, at Γ."]}, "run_times": {"relaxation_and_ground_state": ["The learned potential PET-MAD, first guess at the structure, which DFT may not use (52 atoms): 16 s on 4 vCPUs (AMD EPYC).", "r²SCAN single point, 2 runs (52 atoms): 13 s (15 k-points, spin-polarised) and 16 s (81 k-points) on 16 vCPUs (AMD EPYC).", "r²SCAN relaxation (52 atoms, 15 k-points, 6 steps): 16 s on 16 vCPUs (AMD EPYC).", "r²SCAN single point with band energies, 2 runs (52 atoms, 15 k-points): 12 s (bands at 11 k-points) and 16 s (bands at 27 k-points) on 16 vCPUs (AMD EPYC).", "Together these used 21 vCPU-minutes."]}}